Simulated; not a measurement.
{"formula": "Li2CdGeO4", "space_group": "Pmn2_1", "property": "large polarons", "method": {"name": "r²SCAN, by Fröhlich's model and Feynman's solution of it, from the band masses, the Born charges and the vibrations at Γ", "program": "dft", "known_error": "In our tests on six simple semiconductors and halides, the electrons' coupling lay within 20% of the value that follows from measurements in five (listed by Devreese, arXiv:cond-mat/0004497) and was half of it in CuCl (whose measured phonon we took from memory), and holes, edges of d or f bands and compounds of Pb, Bi or Po weren't tested."}, "notes": ["Masses are in electron masses, at the polar phonons' energy from each band edge, and α is the Fröhlich coupling. The model leaves out short-range forces, which can trap a carrier whatever its α.", "Here k is in the reciprocal vectors of the cell that is given.", "The remaining notes are on the crystal's structure and ground state.", "The gap in r²SCAN is typically 20 to 30% too narrow, by our tests."], "values": {"electron_frohlich_coupling": 1.47, "electron_polaron_binding_meV": 101, "electron_polaron_mass_m_e": 0.48, "hole_frohlich_coupling": 4.12, "hole_polaron_binding_meV": 294, "hole_polaron_mass_m_e": null, "mean_longitudinal_polar_phonon_meV": 67}, "structure": {"cell": {"a": 6.656, "b": 5.436, "c": 5.13}, "sites": [["Li", "4b", 0.25, 0.1705, 0], ["Cd", "2a", 0, 0.6834, 0.0039], ["Ge", "2a", 0, 0.3143, 0.4935], ["O", "2a", 0, 0.2957, 0.1507], ["O", "2a", 0, 0.6315, 0.5733], ["O", "4b", 0.2124, 0.1649, 0.6222]], "relaxed_in": "r²SCAN", "starting_structure": "a measured one from the Crystallography Open Database"}, "ground_state": {"method": "r²SCAN", "program": "dft", "energy_above_hull_meV_per_atom": 0, "magnetic_order": "none"}, "notes_on_the_results": {"notes": ["ε∞ is 3.29 and ε₀ is 7.20, and 1/ε∞ − 1/ε₀, as a mean over directions, is 0.165. The longitudinal polar modes that screen most lie between 21 and 99 meV. One mean stands for them only roughly.", "Electrons, at Γ: the conductivity mass is 0.37, and α uses ⟨√m⟩² = 0.37. Summed over the polar modes, α is 1.47, and with a mean phonon of 67 meV the length √(ħ/2mω) is 12.4 Å. The polaron is bound by 101 meV, and its mass is 0.48.", "Holes, at the zone-boundary point k = (0.5, 0, 0.5): the conductivity mass is 2.5, and α uses ⟨√m⟩² = 2.9, over 2 bands. Summed over the polar modes, α is 4.12, and with a mean phonon of 67 meV the length √(ħ/2mω) is 4.4 Å. The polaron is bound by 294 meV, and its mass is 14. With the band's anisotropy, the coupling is taken to add to the polaron's mass as α = 5.70 would in a round band. The bands' mixing, which is left out, would make the polaron heavier. By direction and band, the masses run from about 0.90 to 15 or more, so one mass stands for them only roughly. The polaron's mass counts as no value, since at so strong a coupling it rises steeply with any error in α, and the carrier may trap itself. Another valley at a point near k = (0.39, 0.45, 0), 0.07 eV further from the gap, is left out."]}, "run_times": {"this_property": ["r²SCAN DFPT Γ-point phonons, permittivity and Born charges with their ground state (16 atoms, 54 k-points, further k-points of its own for the field's response): 3.8 min on 4 vCPUs (Intel Xeon Platinum 8124M).", "r²SCAN single point with band energies, 5 runs (16 atoms, 54 k-points): from 18 s (bands at 32 k-points) to 34 s (bands at 56 k-points) on 4 vCPUs (Intel Xeon), summing to 2.2 min.", "Together these used 24 vCPU-minutes."]}}